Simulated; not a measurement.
{"formula": "BaPd2P", "space_group": "Cmmm", "property": "orbital make-up of the electronic states", "method": {"name": "r²SCAN, with Löwdin's projections of the states", "program": "our DFT code", "known_error": "In our tests on 61 crystals, our DFT code and VASP agreed within 0.05 eV on a centre and 1 point on a share nine times in ten, but another choice of orbitals often changes a share by 10 to 60% of itself, and typically moves a centre by 0.1 eV, or by 0.3 for an early metal's d and 0.7 for a metal's p."}, "notes": ["Our DFT code projects the states on free atoms' orbitals, made orthogonal by Löwdin's method, and our own script averages over energy, so counts and shares are approximate.", "A shell's centre is the mean energy of the middle 80% of its filled states, over all its element's atoms, and its marks are the means around their 10% and 90% points. Its count includes its share of the bonds, so a formally empty shell has one too.", "Energies are from the Fermi level, and states are counted down to −12 eV, or −17 for Ba 5p and P 3p. A shell may have gaps between its marks, so its centre is a mean and needn't be a level. Weight in a distant band can pull a mark far out, and the centre too.", "Densities of states are of both spins, and are converged to about 5%, except beside narrow peaks and in dips. Those at the Fermi level are averaged over about 0.1 eV, so beside a steep edge they take in its tail.", "The rest of the states lies in shells that aren't named, such as most elements' outer s, or in no orbital, as between the atoms. Most metals' empty p shells aren't projected on, so their neighbours' counts and shares take in part of that weight.", "The empty d shell of Ba is projected on for the shares, and not for the counts.", "The d shell of Ba is wide enough to take in part of the neighbours' states, so its weight at the Fermi level can be too high.", "These states are calculated without spin–orbit coupling, which would split Ba 5p."], "structure": {"cell": {"a": 4.275, "b": 18.247, "c": 4.369}, "sites": [["Ba", "4i", 0, 0.3557, 0], ["Pd", "2a", 0, 0, 0], ["Pd", "2c", 0.5, 0, 0.5], ["Pd", "4j", 0, 0.2029, 0.5], ["P", "4j", 0, 0.0708, 0.5]], "relaxed_in": "r²SCAN", "starting_structure": "a calculated one from the Alexandria database"}, "values": {"filled_shells": {"Ba 5p": {"electrons_per_atom": 6.0, "centre_eV": -13.31, "lower_mark_eV": -13.7, "upper_mark_eV": -11.9}, "Pd 4d": {"electrons_per_atom": 9.4, "centre_eV": -2.89, "lower_mark_eV": -4.5, "upper_mark_eV": -1.6}, "P 3p": {"electrons_per_atom": 3.9, "centre_eV": -3.81, "lower_mark_eV": -6.8, "upper_mark_eV": -0.7}}, "states_at_the_fermi_level_per_eV_per_atom": 0.27, "mean_states_per_eV_per_atom_in_ranges_from_the_fermi_level": {"−1.5 to 0 eV": 0.5, "−0.3 to 0 eV": 0.29, "0 to 0.3 eV": 0.27, "0 to 1.5 eV": 0.31}, "shares_at_the_fermi_level_percent": {"Pd 4d": 32, "P 3p": 25, "Ba 5d": 20, "the rest": 23}, "states_at_the_fermi_level_per_eV_per_atom_of_its_element": {"Ba 5d": 0.22, "Pd 4d": 0.17, "P 3p": 0.27}}, "ground_state": {"method": "r²SCAN", "program": "our DFT code", "energy_above_hull_meV_per_atom": 101, "magnetic_order": "none"}, "notes_on_the_results": {"notes": ["Within 1.5 eV of the Fermi level the density of states, per eV and atom and averaged over about 0.1 eV, is highest (0.75) at −0.50 eV. Within 1.5 eV of the Fermi level it is lowest (0.26) at +0.30 eV."]}, "run_times": {"this_property": ["Our DFT code, r²SCAN single point with density of states, 2 runs (8 atoms, 648 k-points, 3,840-point k-mesh for the density of states): 35 to 62 s each on 16 vCPUs.", "Of these, the runs added for the analysis of the shells (methods run: r²SCAN) used 17 vCPU-minutes.", "Of these, the runs added for the analysis of the Fermi level (methods run: r²SCAN) used 9.3 vCPU-minutes.", "A calculation may also rest on runs that weren't added for it."]}}